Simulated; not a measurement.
{"formula": "C12H13Cl3O", "space_group": "P2_1", "property": "band gap", "method": {"name": "HSE06, without phonons or spin–orbit coupling, but for the values that name the coupling", "program": "dft", "known_error": "In our tests on crystals of molecules or rare-gas atoms, HSE06's gap was 2 to 4.6 eV narrower than our G₀W₀'s and 3.8 narrower than one measured band gap, though 0.3 above one edge of absorption."}, "notes": ["Coordinates of k are in the reciprocal axes of the conventional cell."], "values": {"band_gap_eV": 4.26, "gap_type": "direct", "valence_top_at": "Γ", "conduction_bottom_at": "Γ", "least_direct_gap_eV": 4.26, "band_gap_with_spin_orbit_eV": 4.26}, "structure": {"cell": {"a": 9.88, "b": 6.217, "c": 10.765, "beta": 112.51}, "sites": [["C", "2a", 0.0092, 0, 0.3164], ["C", "2a", 0.1213, 0.8361, 0.3132], ["C", "2a", 0.1508, 0.4341, 0.7448], ["C", "2a", 0.2485, 0.5929, 0.7073], ["C", "2a", 0.2779, 0.9145, 0.3809], ["C", "2a", 0.2924, 0.1217, 0.0615], ["C", "2a", 0.3624, 0.2857, 0.1513], ["C", "2a", 0.3722, 0.9484, 0.0441], ["C", "2a", 0.3907, 0.7389, 0.3981], ["C", "2a", 0.4071, 0.5987, 0.7906], ["C", "2a", 0.4777, 0.4375, 0.8838], ["C", "2a", 0.4885, 0.773, 0.7737], ["H", "2a", 0.0364, 0.0459, 0.421], ["H", "2a", 0.1053, 0.6911, 0.3631], ["H", "2a", 0.1871, 0.4113, 0.8532], ["H", "2a", 0.1751, 0.1277, 0.0059], ["H", "2a", 0.2962, 0.0503, 0.325], ["H", "2a", 0.2877, 0.9747, 0.4795], ["H", "2a", 0.299, 0.4205, 0.1637], ["H", "2a", 0.3166, 0.8209, 0.9749], ["H", "2a", 0.3669, 0.5973, 0.4465], ["H", "2a", 0.3921, 0.6909, 0.3011], ["H", "2a", 0.4175, 0.3002, 0.8976], ["H", "2a", 0.4323, 0.8977, 0.7023], ["H", "2a", 0.5005, 0.7951, 0.4605], ["O", "2a", 0.1934, 0.708, 0.6093], ["Cl", "2a", 0.0215, 0.245, 0.2308], ["Cl", "2a", 0.0842, 0.7512, 0.1415], ["Cl", "2a", 0.1766, 0.1777, 0.6776]], "relaxed_in": "r²SCAN+rVV10", "starting_structure": "a measured one from the Crystallography Open Database"}, "ground_state": {"method": "r²SCAN+rVV10", "program": "dft", "energy_above_hull_meV_per_atom": 159, "band_gap_eV": 3.31, "magnetic_order": "none"}, "notes_on_the_results": {"notes": ["The conduction bands are as low at the zone-boundary point k = (0.5, 0, −0.5), to within 0.01 eV.", "Spin–orbit coupling doesn't change the gap in r²SCAN on this structure, and so is taken not to change HSE06's.", "The remaining notes are on the crystal's structure and ground state.", "Its volume ends 8% smaller than in the measured structure from which it began. The calculation leaves out thermal and zero-point expansion."]}, "run_times": {"this_property": ["HSE06 single point with band energies (58 atoms, 12 k-points, bands at 6 k-points): 28 s on 16 vCPUs (AMD EPYC).", "r²SCAN single point, 2 runs (58 atoms): 8 s (16 k-points) and 44 s (72 k-points) on 16 vCPUs.", "r²SCAN single point with band energies, 2 runs (58 atoms, 16 k-points): 22 s (bands at 56 k-points) and 39 s (bands at 21 k-points) on 16 vCPUs.", "r²SCAN+SOC single point with band energies (58 atoms, 16 k-points, with a search for the band edges over many further k-points): 4.4 min on 16 vCPUs (Intel Xeon).", "Together these used 1.8 vCPU-hours.", "Of these, the runs added for a study of the band edges with spin–orbit coupling (methods run: r²SCAN, r²SCAN+SOC) used 1.7 vCPU-hours.", "A calculation may also rest on runs that weren't added for it."]}}